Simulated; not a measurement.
{"fragment": "CCHC", "formula": "C3H", "covered_by": "N*, 4 in the cell, or 4.0 a nm²", "face": "Rh(111)", "about": "Part of a network of reactions for the thermal atomic layer deposition of Rh on itself. The slab was cut from the crystal at rev-vdW-DF2's lattice (a = 3.811 Å), and is 6.6 Å thick, with its lowest 50% of atoms held. In rev-vdW-DF2's tests of this slab with Cl, CO and an adatom, a finer k-mesh than the energies' moved an energy of adsorption by up to 0.01 eV (0.6%), a wider cell (where the site was the same) by 0.04 eV (2.1%), and more held layers by 0.06 eV (3.0%), where the percentages are of those energies' mean size. The clean slab has no moment in rev-vdW-DF2, but r²SCAN+rVV10 has a magnetic state that is 3 meV an atom lower, which isn't used.", "method": "Plane-wave PAW DFT in our DFT code. rev-vdW-DF2 made the structures and vibrations, from starts that learned potentials proposed, and r²SCAN+rVV10, optB88-vdW and RPBE are single points on those structures. optB88-vdW is close kin to rev-vdW-DF2, so their agreement shows little. RPBE has no dispersion, so it binds large fragments too weakly, to the slab and to each other. A star marks what is adsorbed. Energies are electronic, with no zero-point energy unless they say so. PET-MAD ran with D3 dispersion. The slab is Rh64, with its lowest 32 atoms held, in a cell of 1.01 nm² by 22.5 Å, with a dipole correction. Its k-mesh is 2×2 shifted for structures and 3×3 shifted for energies, which are extrapolated from a Gaussian smearing of 0.2 eV. Each energy had a search for lower electronic states. rev-vdW-DF2's also tested for a magnet, and the other methods have spin only where it found one. In a bond or a structure the slab's atoms are marked (s) and the layer's (l), and z is from the slab's highest atom under the layer alone. Atoms count as bonded within 1.22 times the sum of their covalent radii plus 0.1 Å, and hollows of different stacking aren't told apart. Wavenumbers are with the slab held still, so by the reduced mass the stretch of a bond to one of its atoms is too low, by up to about half where that atom is much the lighter. The layer is held still too, so the stretch of a heavy atom's bond to one of its light atoms can be several times too low. The layer's copies are spectators, and whatever the equation names is added to them. Every structure has that same count, which stay whole on the slab but are arranged anew, and its energy is taken against the layer alone, as its own search arranged it, which needn't be the lowest way. What is added can squeeze the spectators into the rest of a small cell, which can cost more than on a wide face at this coverage. Only a metal atom that is added, bare or in a complex, may bond to spectators, and not if one of its ligands is their like. Any other bond to one counts as another species, and so as another step. Whether such a layer would form, or last at a process's temperature, isn't tested here.", "the_layer_alone_in_rev-vdW-DF2": {"copies_by_their_bonds": {"N to 3 Rh": 4}}, "known_errors": ["Against 9 binding energies of H, O and small molecules on Ru, Rh and Ir, derived from measurements, the mean absolute error was 0.33 eV (29% of the mean size) in rev-vdW-DF2, 0.49 (43%) in r²SCAN+rVV10, 0.33 (29%) in optB88-vdW and 0.29 (25%) in RPBE. In rev-vdW-DF2, all of them were too strong. RPBE's error is mostly that of NH₃ and two alkanes, which it binds too weakly or not at all. In rev-vdW-DF2, 7 differences between them of over 0.2 eV (0.61 on average) were 25% off, and 100% had the right sign. So rev-vdW-DF2 missed our pass mark (0.2 eV and 25%, with differences under 50% off and 85% right in sign). Trends between faces are barely tested. No measured case had a halogen, a precursor or a large ligand, or was on Mo or a compound.", "That check is of clean faces. Among spectators only two values were checked, water's binding among O on Ru and CO's barrier to burning among O on Rh (with 0.44 of a layer, against the measured 0.5), and the mean absolute error was 0.18 eV (20% of the mean size) in rev-vdW-DF2, 0.33 (37%) in r²SCAN+rVV10, 0.18 (21%) in optB88-vdW and 0.27 (30%) in RPBE. These are too few for a pass.", "A lower arrangement may exist. A fragment that is no step's reactant has seldom had such a start.", "Of 161 random states and tops on covered faces, a search twice as long from another seed found one lower by over 0.1 eV for 29 (18%), by 1.12 eV at most, and only a higher one for 25. It found one for 1 of the 2 that had none.", "In 14 random cases with no spin in the narrower cells, VASP's r²SCAN+rVV10 gave the saddles' heights over their two ends within 0.008 eV of this program's on average (1.0% of their mean size), and 0.04 eV at worst."], "search": "The learned potential PET-MAD relaxed 56 starts, and then 32 changes to the lowest. Some were set aside, as it bonded to a spectator (2 starts); it broke up (2 starts). Another learned potential relaxed the lowest again. DFT relaxed 4 of the proposed structures.", "reaction": "3 CH4(g) → CCHC* + 5.5 H2(g)", "its_energy_eV": {"covered": {"rev-vdW-DF2": 4.4, "r²SCAN+rVV10": 4.75, "optB88-vdW": 4.5, "RPBE": 5.39, "range": "0.99 eV, 21% of their mean size (0.35 eV without RPBE)", "signs": "agree"}, "clean": {"rev-vdW-DF2": 3.86, "r²SCAN+rVV10": 4.15, "optB88-vdW": 4.0, "RPBE": 4.9}}, "rise_from_the_clean_face_eV": {"rev-vdW-DF2": 0.55, "r²SCAN+rVV10": 0.6, "optB88-vdW": 0.5, "RPBE": 0.49, "range": "0.11 eV, 21% of their mean size (0.10 eV without RPBE)", "signs": "agree"}, "in_rev-vdW-DF2": {"bonded": "C to 3 Rh (×2); C to 1 Rh", "bonded_on_the_clean_face": "C to 3 Rh (×2); C to 1 Rh", "bonds_to_the_slab_Å": {"C1–Rh(s)": [1.94, 2.02, 2.07], "C2–Rh(s)": [2.17], "C4–Rh(s)": [1.94, 2.02, 2.07]}, "own_bonds_Å": {"C1–C2": 1.45, "C2–H3": 1.09, "C2–C4": 1.44}, "bader_charge_e": -0.52, "bader_charges_e": {"C1": -0.3, "C2": -0.03, "H3": 0.11, "C4": -0.29}, "work_function_eV": {"the_layer_alone": 5.8, "with_it": 5.48}, "wavenumbers_cm-1": "296 315 433 472 502 523 629 812 1058 1156 1185 3055", "to_the_nearest_spectators_Å": ["C4–N(l) 2.99", "C4–N(l) 3.18", "C1–N(l) 3.43"], "structure_Å": "C1 0.00 0.00 1.30; C2 -1.17 0.46 2.01; H3 -1.16 1.17 2.84; C4 -2.36 0.05 1.30; Rh(s) 0.16 -1.41 -0.03; Rh(s) -1.16 0.99 -0.10; Rh(s) 1.48 0.88 0.24; Rh(s) -2.55 -1.45 0.08; Rh(s) -3.88 0.89 0.26; N(l) -3.85 2.63 1.21; N(l) -2.54 -3.12 1.06; N(l) 2.97 1.72 1.11"}, "run_times": ["a search for a fragment's layers with the learned potential PET-MAD (84 atoms): 974 s on 16 vCPUs (AMD EPYC).", "anneals by molecular dynamics, and relaxations with a learned potential, and not DFT (68 atoms): 95 s on one shared H100.", "relaxations with a learned potential, and not DFT, 2 runs (68 to 72 atoms): 1 to 2 s each on one shared H100.", "rev-vdW-DF2 relaxation of a slab in our DFT code, 9 runs (68 to 72 atoms): 28 to 184 s each on 16 vCPUs (AMD EPYC, Intel Xeon).", "rev-vdW-DF2 single point on a slab in our DFT code, with a search for lower electronic states, 3 runs (68 to 72 atoms): 59 to 546 s each on 16 vCPUs (AMD EPYC, Intel Xeon).", "a search for a fragment's poses with the learned potential PET-MAD (68 atoms): 337 s on 16 vCPUs (AMD EPYC).", "a search for a fragment's poses among spectators with the learned potential PET-MAD (72 atoms): 136 s on 16 vCPUs (AMD EPYC).", "r²SCAN+rVV10 single point on a slab in our DFT code, with a search for lower electronic states, 2 runs (68 to 72 atoms): 112 to 279 s each on 16 vCPUs (AMD EPYC, Intel Xeon).", "optB88-vdW single point on a slab in our DFT code, with a search for lower electronic states, 2 runs (68 to 72 atoms): 33 to 85 s each on 16 vCPUs (AMD EPYC, Intel Xeon).", "RPBE single point on a slab in our DFT code, with a search for lower electronic states, 2 runs (68 to 72 atoms): 34 to 156 s each on 16 vCPUs (AMD EPYC, Intel Xeon).", "rev-vdW-DF2 force constants of an adsorbate by finite differences in our DFT code (72 atoms): 1,172 s on 16 vCPUs (Intel Xeon)."]}